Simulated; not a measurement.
{"formula": "SrOs2P2", "space_group": "I4/mmm", "property": "Raman spectrum", "method": {"name": "harmonic modes at Γ, from force constants by perturbation theory in r²SCAN", "program": "The DFT code, with our own scripts for the modes and their symmetries", "known_error": "In our tests on 8 metals, half of 23 measured Raman lines were met within 2.1%, but three were 13 to 15% off."}, "notes": ["Only a few kinds of bond are examined in naming a mode's motion, so it may also stretch others.", "The lines' areas aren't calculated.", "The k-points can move a metal's low modes far: in our tests a denser mesh raised one by half in one metal, and made a large imaginary one real in another.", "The values leave out spin–orbit coupling."], "caution": "Some of these results are doubtful; see the notes after them.", "values": {"lines_allowed_by_symmetry": 4, "strongest_line_cm-1": null, "strongest_line_percent_of_area": null, "strongest_line_efficiency_1e-9_per_cm_per_sr": null, "total_efficiency_1e-9_per_cm_per_sr": null, "lines": [{"frequency_cm-1": 132, "symmetry": "B1g", "kinetic_energy_and_motion": "Os 100%"}, {"frequency_cm-1": 163, "symmetry": "Eg", "kinetic_energy_and_motion": "Os 88%"}, {"frequency_cm-1": 370, "symmetry": "Eg", "kinetic_energy_and_motion": "P 88%; stretches Os–P"}, {"frequency_cm-1": 406, "symmetry": "A1g", "kinetic_energy_and_motion": "P 100%; stretches Os–P"}], "optical_modes_by_where_symmetry_allows_them": {"Raman": "A1g + B1g + 2Eg", "infrared": "2A2u + 2Eu"}}, "structure": {"cell": {"a": 4.055, "c": 11.374}, "sites": [["Sr", "2a", 0, 0, 0], ["Os", "4d", 0, 0.5, 0.25], ["P", "4e", 0, 0, 0.3503]], "relaxed_in": "r²SCAN", "starting_structure": "a calculated one from the Materials Project"}, "ground_state": {"method": "r²SCAN", "program": "dft", "energy_above_hull_meV_per_atom": 0, "magnetic_order": "none"}, "notes_on_the_results": {"notes": ["In r²SCAN the crystal has no gap, so any laser would be in resonance.", "A separate calculation of its harmonic spectrum, by frozen waves, found no imaginary mode at its own wavevectors."]}, "run_times": {"this_property": ["r²SCAN DFPT Γ-point phonons with their ground state (5 atoms, 864 k-points): 72 s on 16 vCPUs (Intel Xeon)."]}}